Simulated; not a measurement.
{"series": "on α-cristobalite SiO₂(101) with 4.9 single silanols per nm²: first a precursor of Zr binds at O–H and loses NMe₂ as HNMe₂; and in this step H₂S replaces the grafted group's NMe₂ with SH, releasing HNMe₂", "what_changes": "the rest of the precursor", "about": "These values are gathered from the members' own records, and the series may have further members that aren't given here. A pair of members is compared in the methods that have both. The methods disagree on it if two put it in opposite orders, each by more than any stated margin, and it's otherwise too close to tell if one is within that margin. Signs are counted likewise. A percentage is null where the mean size is within the margin. Agreement between methods doesn't show that they're right.", "quantities": [{"quantity": "the barrier from the lowest earlier minimum on the surface to the saddle, in eV", "methods_and_checks": [{"for": ["Zr(NMe₂)₄"], "about": "Plane-wave PAW DFT on slabs in VASP 6.6.1, with no zero-point terms. A learned potential proposed the structures, r²SCAN+rVV10 converged them, and any other method is a single point on those. This sort of step missed our check against measurements. Against 4 measured apparent activation energies, of silanes with silica's OH and of water with Al–CH₃, with zero-point terms added, r²SCAN+rVV10 was off by 0.27 eV on average (31% of their mean size), and too low in 2. On the same structures the error was 0.26 eV (30%) in HSE06-D3(BJ), 0.28 eV (33%) in rev-vdW-DF2, 0.48 eV (56%) in RPBE. Of 5 differences over 0.3 eV between those cases, r²SCAN+rVV10 had the right sign in 3, and was off by 0.45 eV (55%) on average. One reference was measured in supercritical CO₂, and one is our slope through two measured rates. No barrier of a metal precursor, or on a nitride, was checked. As a rough test of energies, one molecule's ligand exchanges in r²SCAN+rVV10 released this share of a whole cycle's measured heat, which includes the film's condensation: 72% for Al₂O₃. These checks, and any counts of repeated searches, are from calculations in our DFT code, another code. On our DFT code's structures for 81 cases, VASP's barriers and energies differed from that code's by a mean 0.016 eV in r²SCAN+rVV10 (1.4% of their mean size), by 0.009 eV or less in HSE06-D3(BJ) and RPBE (under 1%), and by 0.031 eV in rev-vdW-DF2 (3%). In the 38 quickest of 64 cases that were repeated whole, r²SCAN+rVV10's values differed by a median 0.013 eV (1%). But three of those searches ended with another path or site, and had values up to fourfold, or 1.5 eV, apart. RPBE has no dispersion term, so can put a state that dispersion binds, as it does a large adsorbed molecule, far too high. The methods' agreement is therefore also counted without it."}, {"for": ["ZrCp(NMe₂)₃"], "about": "Plane-wave PAW DFT on slabs in VASP 6.6.1, with no zero-point terms. A learned potential proposed the structures, r²SCAN+rVV10 converged them, and any other method is a single point on those. This sort of step missed our check against measurements. Against 4 measured apparent activation energies, of silanes with silica's OH and of water with Al–CH₃, with zero-point terms added, r²SCAN+rVV10 was off by 0.27 eV on average (31% of their mean size), and too low in 2. On the same structures the error was 0.26 eV (30%) in HSE06-D3(BJ), 0.28 eV (33%) in rev-vdW-DF2, 0.48 eV (56%) in RPBE. Of 5 differences over 0.3 eV between those cases, r²SCAN+rVV10 had the right sign in 3, and was off by 0.45 eV (55%) on average. One reference was measured in supercritical CO₂, and one is our slope through two measured rates. No barrier of a metal precursor, or on a nitride, was checked. As a rough test of energies, one molecule's ligand exchanges in r²SCAN+rVV10 released this share of a whole cycle's measured heat, which includes the film's condensation: 72% for Al₂O₃. These checks, and any counts of repeated searches, are from calculations in our DFT code, another code. On our DFT code's structures for 81 cases, VASP's barriers and energies differed from that code's by a mean 0.016 eV in r²SCAN+rVV10 (1.4% of their mean size), by 0.009 eV or less in HSE06-D3(BJ) and RPBE (under 1%), and by 0.031 eV in rev-vdW-DF2 (3%). In the 38 quickest of 64 cases that were repeated whole, r²SCAN+rVV10's values differed by a median 0.013 eV (1%). But three of those searches ended with another path or site, and had values up to fourfold, or 1.5 eV, apart. RPBE has no dispersion term, so can put a state that dispersion binds, as it does a large adsorbed molecule, far too high. The methods' agreement is therefore also counted without it. A value “on a cluster” is a hybrid's on the slab, corrected to the named method on a cluster that is cut from it, and so isn't independent of that hybrid's."}], "members": [{"member": "Zr(NMe₂)₄", "note": "Its own record lists a doubt. It counts from a metastable form of the surface, which other members may not.", "r²SCAN+rVV10": 0.19, "HSE06-D3(BJ)": 0.28, "rev-vdW-DF2": 0.27, "RPBE": 0.4}, {"member": "ZrCp(NMe₂)₃", "note": "Its own record lists a doubt.", "r²SCAN+rVV10": 0.32, "HSE06-D3(BJ)": 0.37, "rev-vdW-DF2": 0.35, "RPBE": 0.48, "ωB97M-V on a cluster": 0.52}], "agreement": {"margin": 0.03, "all methods but RPBE and ωB97M-V on a cluster": {"on_each_member's_sign": {"agree": 2, "disagree": 0}, "on_each_pair's_order": {"agree": 1, "disagree": 0}}, "all methods": {"on_each_member's_sign": {"agree": 2, "disagree": 0}, "on_each_pair's_order": {"agree": 1, "disagree": 0}}, "HSE06-D3(BJ) against r²SCAN+rVV10": {"on_each_member's_sign": {"agree": 2, "disagree": 0}, "on_each_pair's_order": {"agree": 1, "disagree": 0}, "mean_difference": 0.07, "mean_absolute_difference_as_percent_of_the_mean_size": 27.5, "mean_absolute_difference_in_changes_between_members_as_percent_of_their_mean_size": 30.8}, "rev-vdW-DF2 against r²SCAN+rVV10": {"on_each_member's_sign": {"agree": 2, "disagree": 0}, "on_each_pair's_order": {"agree": 1, "disagree": 0}, "mean_difference": 0.055, "mean_absolute_difference_as_percent_of_the_mean_size": 21.6, "mean_absolute_difference_in_changes_between_members_as_percent_of_their_mean_size": 38.5}, "RPBE against r²SCAN+rVV10": {"on_each_member's_sign": {"agree": 2, "disagree": 0}, "on_each_pair's_order": {"agree": 1, "disagree": 0}, "mean_difference": 0.185, "mean_absolute_difference_as_percent_of_the_mean_size": 72.5, "mean_absolute_difference_in_changes_between_members_as_percent_of_their_mean_size": 38.5}}}, {"quantity": "the largest rise on the whole way from the reactants to the products, any desorption included, in eV", "methods_and_checks": [{"for": ["Zr(NMe₂)₄"], "about": "Plane-wave PAW DFT on slabs in VASP 6.6.1, with no zero-point terms. A learned potential proposed the structures, r²SCAN+rVV10 converged them, and any other method is a single point on those. This sort of step missed our check against measurements. Against 4 measured apparent activation energies, of silanes with silica's OH and of water with Al–CH₃, with zero-point terms added, r²SCAN+rVV10 was off by 0.27 eV on average (31% of their mean size), and too low in 2. On the same structures the error was 0.26 eV (30%) in HSE06-D3(BJ), 0.28 eV (33%) in rev-vdW-DF2, 0.48 eV (56%) in RPBE. Of 5 differences over 0.3 eV between those cases, r²SCAN+rVV10 had the right sign in 3, and was off by 0.45 eV (55%) on average. One reference was measured in supercritical CO₂, and one is our slope through two measured rates. No barrier of a metal precursor, or on a nitride, was checked. As a rough test of energies, one molecule's ligand exchanges in r²SCAN+rVV10 released this share of a whole cycle's measured heat, which includes the film's condensation: 72% for Al₂O₃. These checks, and any counts of repeated searches, are from calculations in our DFT code, another code. On our DFT code's structures for 81 cases, VASP's barriers and energies differed from that code's by a mean 0.016 eV in r²SCAN+rVV10 (1.4% of their mean size), by 0.009 eV or less in HSE06-D3(BJ) and RPBE (under 1%), and by 0.031 eV in rev-vdW-DF2 (3%). In the 38 quickest of 64 cases that were repeated whole, r²SCAN+rVV10's values differed by a median 0.013 eV (1%). But three of those searches ended with another path or site, and had values up to fourfold, or 1.5 eV, apart. RPBE has no dispersion term, so can put a state that dispersion binds, as it does a large adsorbed molecule, far too high. The methods' agreement is therefore also counted without it."}, {"for": ["ZrCp(NMe₂)₃"], "about": "Plane-wave PAW DFT on slabs in VASP 6.6.1, with no zero-point terms. A learned potential proposed the structures, r²SCAN+rVV10 converged them, and any other method is a single point on those. This sort of step missed our check against measurements. Against 4 measured apparent activation energies, of silanes with silica's OH and of water with Al–CH₃, with zero-point terms added, r²SCAN+rVV10 was off by 0.27 eV on average (31% of their mean size), and too low in 2. On the same structures the error was 0.26 eV (30%) in HSE06-D3(BJ), 0.28 eV (33%) in rev-vdW-DF2, 0.48 eV (56%) in RPBE. Of 5 differences over 0.3 eV between those cases, r²SCAN+rVV10 had the right sign in 3, and was off by 0.45 eV (55%) on average. One reference was measured in supercritical CO₂, and one is our slope through two measured rates. No barrier of a metal precursor, or on a nitride, was checked. As a rough test of energies, one molecule's ligand exchanges in r²SCAN+rVV10 released this share of a whole cycle's measured heat, which includes the film's condensation: 72% for Al₂O₃. These checks, and any counts of repeated searches, are from calculations in our DFT code, another code. On our DFT code's structures for 81 cases, VASP's barriers and energies differed from that code's by a mean 0.016 eV in r²SCAN+rVV10 (1.4% of their mean size), by 0.009 eV or less in HSE06-D3(BJ) and RPBE (under 1%), and by 0.031 eV in rev-vdW-DF2 (3%). In the 38 quickest of 64 cases that were repeated whole, r²SCAN+rVV10's values differed by a median 0.013 eV (1%). But three of those searches ended with another path or site, and had values up to fourfold, or 1.5 eV, apart. RPBE has no dispersion term, so can put a state that dispersion binds, as it does a large adsorbed molecule, far too high. The methods' agreement is therefore also counted without it. A value “on a cluster” is a hybrid's on the slab, corrected to the named method on a cluster that is cut from it, and so isn't independent of that hybrid's."}], "members": [{"member": "Zr(NMe₂)₄", "note": "Its own record lists a doubt. It counts from a metastable form of the surface, which other members may not.", "r²SCAN+rVV10": 1.01, "HSE06-D3(BJ)": 0.92, "rev-vdW-DF2": 0.94, "RPBE": 0.4}, {"member": "ZrCp(NMe₂)₃", "note": "Its own record lists a doubt.", "r²SCAN+rVV10": 0.46, "HSE06-D3(BJ)": 0.37, "rev-vdW-DF2": 0.35, "RPBE": 0.48, "ωB97M-V on a cluster": 0.52}], "agreement": {"margin": 0.03, "all methods but RPBE and ωB97M-V on a cluster": {"on_each_member's_sign": {"agree": 2, "disagree": 0}, "on_each_pair's_order": {"agree": 1, "disagree": 0}}, "all methods": {"on_each_member's_sign": {"agree": 2, "disagree": 0}, "on_each_pair's_order": {"agree": 0, "disagree": 1}}, "HSE06-D3(BJ) against r²SCAN+rVV10": {"on_each_member's_sign": {"agree": 2, "disagree": 0}, "on_each_pair's_order": {"agree": 1, "disagree": 0}, "mean_difference": -0.09, "mean_absolute_difference_as_percent_of_the_mean_size": 12.2, "mean_absolute_difference_in_changes_between_members_as_percent_of_their_mean_size": 0.0}, "rev-vdW-DF2 against r²SCAN+rVV10": {"on_each_member's_sign": {"agree": 2, "disagree": 0}, "on_each_pair's_order": {"agree": 1, "disagree": 0}, "mean_difference": -0.09, "mean_absolute_difference_as_percent_of_the_mean_size": 12.2, "mean_absolute_difference_in_changes_between_members_as_percent_of_their_mean_size": 7.3}, "RPBE against r²SCAN+rVV10": {"on_each_member's_sign": {"agree": 2, "disagree": 0}, "on_each_pair's_order": {"agree": 0, "disagree": 1}, "mean_difference": -0.295, "mean_absolute_difference_as_percent_of_the_mean_size": 42.9, "mean_absolute_difference_in_changes_between_members_as_percent_of_their_mean_size": 114.5}}}, {"quantity": "the saddle's energy from the gas, in eV", "methods_and_checks": [{"for": ["Zr(NMe₂)₄"], "about": "Plane-wave PAW DFT on slabs in VASP 6.6.1, with no zero-point terms. A learned potential proposed the structures, r²SCAN+rVV10 converged them, and any other method is a single point on those. This sort of step missed our check against measurements. Against 4 measured apparent activation energies, of silanes with silica's OH and of water with Al–CH₃, with zero-point terms added, r²SCAN+rVV10 was off by 0.27 eV on average (31% of their mean size), and too low in 2. On the same structures the error was 0.26 eV (30%) in HSE06-D3(BJ), 0.28 eV (33%) in rev-vdW-DF2, 0.48 eV (56%) in RPBE. Of 5 differences over 0.3 eV between those cases, r²SCAN+rVV10 had the right sign in 3, and was off by 0.45 eV (55%) on average. One reference was measured in supercritical CO₂, and one is our slope through two measured rates. No barrier of a metal precursor, or on a nitride, was checked. As a rough test of energies, one molecule's ligand exchanges in r²SCAN+rVV10 released this share of a whole cycle's measured heat, which includes the film's condensation: 72% for Al₂O₃. These checks, and any counts of repeated searches, are from calculations in our DFT code, another code. On our DFT code's structures for 81 cases, VASP's barriers and energies differed from that code's by a mean 0.016 eV in r²SCAN+rVV10 (1.4% of their mean size), by 0.009 eV or less in HSE06-D3(BJ) and RPBE (under 1%), and by 0.031 eV in rev-vdW-DF2 (3%). In the 38 quickest of 64 cases that were repeated whole, r²SCAN+rVV10's values differed by a median 0.013 eV (1%). But three of those searches ended with another path or site, and had values up to fourfold, or 1.5 eV, apart. RPBE has no dispersion term, so can put a state that dispersion binds, as it does a large adsorbed molecule, far too high. The methods' agreement is therefore also counted without it."}, {"for": ["ZrCp(NMe₂)₃"], "about": "Plane-wave PAW DFT on slabs in VASP 6.6.1, with no zero-point terms. A learned potential proposed the structures, r²SCAN+rVV10 converged them, and any other method is a single point on those. This sort of step missed our check against measurements. Against 4 measured apparent activation energies, of silanes with silica's OH and of water with Al–CH₃, with zero-point terms added, r²SCAN+rVV10 was off by 0.27 eV on average (31% of their mean size), and too low in 2. On the same structures the error was 0.26 eV (30%) in HSE06-D3(BJ), 0.28 eV (33%) in rev-vdW-DF2, 0.48 eV (56%) in RPBE. Of 5 differences over 0.3 eV between those cases, r²SCAN+rVV10 had the right sign in 3, and was off by 0.45 eV (55%) on average. One reference was measured in supercritical CO₂, and one is our slope through two measured rates. No barrier of a metal precursor, or on a nitride, was checked. As a rough test of energies, one molecule's ligand exchanges in r²SCAN+rVV10 released this share of a whole cycle's measured heat, which includes the film's condensation: 72% for Al₂O₃. These checks, and any counts of repeated searches, are from calculations in our DFT code, another code. On our DFT code's structures for 81 cases, VASP's barriers and energies differed from that code's by a mean 0.016 eV in r²SCAN+rVV10 (1.4% of their mean size), by 0.009 eV or less in HSE06-D3(BJ) and RPBE (under 1%), and by 0.031 eV in rev-vdW-DF2 (3%). In the 38 quickest of 64 cases that were repeated whole, r²SCAN+rVV10's values differed by a median 0.013 eV (1%). But three of those searches ended with another path or site, and had values up to fourfold, or 1.5 eV, apart. RPBE has no dispersion term, so can put a state that dispersion binds, as it does a large adsorbed molecule, far too high. The methods' agreement is therefore also counted without it. A value “on a cluster” is a hybrid's on the slab, corrected to the named method on a cluster that is cut from it, and so isn't independent of that hybrid's."}], "members": [{"member": "Zr(NMe₂)₄", "note": "Its own record lists a doubt. It counts from a metastable form of the surface, which other members may not.", "r²SCAN+rVV10": -0.31, "HSE06-D3(BJ)": -0.24, "rev-vdW-DF2": -0.24, "RPBE": 0.34}, {"member": "ZrCp(NMe₂)₃", "note": "Its own record lists a doubt.", "r²SCAN+rVV10": -0.14, "HSE06-D3(BJ)": -0.13, "rev-vdW-DF2": -0.09, "RPBE": 0.48, "ωB97M-V on a cluster": 0.04}], "agreement": {"margin": 0.03, "all methods but RPBE and ωB97M-V on a cluster": {"on_each_member's_sign": {"agree": 2, "disagree": 0}, "on_each_pair's_order": {"agree": 1, "disagree": 0}}, "all methods": {"on_each_member's_sign": {"agree": 0, "disagree": 2}, "on_each_pair's_order": {"agree": 1, "disagree": 0}}, "HSE06-D3(BJ) against r²SCAN+rVV10": {"on_each_member's_sign": {"agree": 2, "disagree": 0}, "on_each_pair's_order": {"agree": 1, "disagree": 0}, "mean_difference": 0.04, "mean_absolute_difference_as_percent_of_the_mean_size": 17.8, "mean_absolute_difference_in_changes_between_members_as_percent_of_their_mean_size": 35.3}, "rev-vdW-DF2 against r²SCAN+rVV10": {"on_each_member's_sign": {"agree": 2, "disagree": 0}, "on_each_pair's_order": {"agree": 1, "disagree": 0}, "mean_difference": 0.06, "mean_absolute_difference_as_percent_of_the_mean_size": 26.7, "mean_absolute_difference_in_changes_between_members_as_percent_of_their_mean_size": 11.8}, "RPBE against r²SCAN+rVV10": {"on_each_member's_sign": {"agree": 0, "disagree": 2}, "on_each_pair's_order": {"agree": 1, "disagree": 0}, "mean_difference": 0.635, "mean_absolute_difference_as_percent_of_the_mean_size": 282.2, "mean_absolute_difference_in_changes_between_members_as_percent_of_their_mean_size": 17.6}}}, {"quantity": "the adsorption energy, in eV", "methods_and_checks": [{"for": ["Zr(NMe₂)₄"], "about": "Plane-wave PAW DFT on slabs in VASP 6.6.1, with no zero-point terms. A learned potential proposed the structures, r²SCAN+rVV10 converged them, and any other method is a single point on those. This sort of step missed our check against measurements. Against 4 measured apparent activation energies, of silanes with silica's OH and of water with Al–CH₃, with zero-point terms added, r²SCAN+rVV10 was off by 0.27 eV on average (31% of their mean size), and too low in 2. On the same structures the error was 0.26 eV (30%) in HSE06-D3(BJ), 0.28 eV (33%) in rev-vdW-DF2, 0.48 eV (56%) in RPBE. Of 5 differences over 0.3 eV between those cases, r²SCAN+rVV10 had the right sign in 3, and was off by 0.45 eV (55%) on average. One reference was measured in supercritical CO₂, and one is our slope through two measured rates. No barrier of a metal precursor, or on a nitride, was checked. As a rough test of energies, one molecule's ligand exchanges in r²SCAN+rVV10 released this share of a whole cycle's measured heat, which includes the film's condensation: 72% for Al₂O₃. These checks, and any counts of repeated searches, are from calculations in our DFT code, another code. On our DFT code's structures for 81 cases, VASP's barriers and energies differed from that code's by a mean 0.016 eV in r²SCAN+rVV10 (1.4% of their mean size), by 0.009 eV or less in HSE06-D3(BJ) and RPBE (under 1%), and by 0.031 eV in rev-vdW-DF2 (3%). In the 38 quickest of 64 cases that were repeated whole, r²SCAN+rVV10's values differed by a median 0.013 eV (1%). But three of those searches ended with another path or site, and had values up to fourfold, or 1.5 eV, apart. RPBE has no dispersion term, so can put a state that dispersion binds, as it does a large adsorbed molecule, far too high. The methods' agreement is therefore also counted without it."}, {"for": ["ZrCp(NMe₂)₃"], "about": "Plane-wave PAW DFT on slabs in VASP 6.6.1, with no zero-point terms. A learned potential proposed the structures, r²SCAN+rVV10 converged them, and any other method is a single point on those. This sort of step missed our check against measurements. Against 4 measured apparent activation energies, of silanes with silica's OH and of water with Al–CH₃, with zero-point terms added, r²SCAN+rVV10 was off by 0.27 eV on average (31% of their mean size), and too low in 2. On the same structures the error was 0.26 eV (30%) in HSE06-D3(BJ), 0.28 eV (33%) in rev-vdW-DF2, 0.48 eV (56%) in RPBE. Of 5 differences over 0.3 eV between those cases, r²SCAN+rVV10 had the right sign in 3, and was off by 0.45 eV (55%) on average. One reference was measured in supercritical CO₂, and one is our slope through two measured rates. No barrier of a metal precursor, or on a nitride, was checked. As a rough test of energies, one molecule's ligand exchanges in r²SCAN+rVV10 released this share of a whole cycle's measured heat, which includes the film's condensation: 72% for Al₂O₃. These checks, and any counts of repeated searches, are from calculations in our DFT code, another code. On our DFT code's structures for 81 cases, VASP's barriers and energies differed from that code's by a mean 0.016 eV in r²SCAN+rVV10 (1.4% of their mean size), by 0.009 eV or less in HSE06-D3(BJ) and RPBE (under 1%), and by 0.031 eV in rev-vdW-DF2 (3%). In the 38 quickest of 64 cases that were repeated whole, r²SCAN+rVV10's values differed by a median 0.013 eV (1%). But three of those searches ended with another path or site, and had values up to fourfold, or 1.5 eV, apart. RPBE has no dispersion term, so can put a state that dispersion binds, as it does a large adsorbed molecule, far too high. The methods' agreement is therefore also counted without it. A value “on a cluster” is a hybrid's on the slab, corrected to the named method on a cluster that is cut from it, and so isn't independent of that hybrid's."}], "members": [{"member": "Zr(NMe₂)₄", "note": "Its own record lists a doubt. It counts from a metastable form of the surface, which other members may not.", "r²SCAN+rVV10": -0.51, "HSE06-D3(BJ)": -0.52, "rev-vdW-DF2": -0.51, "RPBE": -0.06}, {"member": "ZrCp(NMe₂)₃", "note": "Its own record lists a doubt.", "r²SCAN+rVV10": -0.46, "HSE06-D3(BJ)": -0.5, "rev-vdW-DF2": -0.44, "RPBE": 0.0, "ωB97M-V on a cluster": -0.49}], "agreement": {"margin": 0.03, "all methods but RPBE and ωB97M-V on a cluster": {"on_each_member's_sign": {"agree": 2, "disagree": 0}, "on_each_pair's_order": {"agree": 0, "disagree": 0, "too_close_to_tell": 1}}, "all methods": {"on_each_member's_sign": {"agree": 1, "disagree": 0, "too_close_to_tell": 1}, "on_each_pair's_order": {"agree": 0, "disagree": 0, "too_close_to_tell": 1}}, "HSE06-D3(BJ) against r²SCAN+rVV10": {"on_each_member's_sign": {"agree": 2, "disagree": 0}, "on_each_pair's_order": {"agree": 0, "disagree": 0, "too_close_to_tell": 1}, "mean_difference": -0.025, "mean_absolute_difference_as_percent_of_the_mean_size": 5.2, "mean_absolute_difference_in_changes_between_members_as_percent_of_their_mean_size": 60.0}, "rev-vdW-DF2 against r²SCAN+rVV10": {"on_each_member's_sign": {"agree": 2, "disagree": 0}, "on_each_pair's_order": {"agree": 1, "disagree": 0}, "mean_difference": 0.01, "mean_absolute_difference_as_percent_of_the_mean_size": 2.1, "mean_absolute_difference_in_changes_between_members_as_percent_of_their_mean_size": 40.0}, "RPBE against r²SCAN+rVV10": {"on_each_member's_sign": {"agree": 1, "disagree": 0, "too_close_to_tell": 1}, "on_each_pair's_order": {"agree": 1, "disagree": 0}, "mean_difference": 0.455, "mean_absolute_difference_as_percent_of_the_mean_size": 93.8, "mean_absolute_difference_in_changes_between_members_as_percent_of_their_mean_size": 20.0}}}, {"quantity": "the reaction energy, in eV", "methods_and_checks": [{"for": ["Zr(NMe₂)₄"], "about": "Plane-wave PAW DFT on slabs in VASP 6.6.1, with no zero-point terms. A learned potential proposed the structures, r²SCAN+rVV10 converged them, and any other method is a single point on those. This sort of step missed our check against measurements. Against 4 measured apparent activation energies, of silanes with silica's OH and of water with Al–CH₃, with zero-point terms added, r²SCAN+rVV10 was off by 0.27 eV on average (31% of their mean size), and too low in 2. On the same structures the error was 0.26 eV (30%) in HSE06-D3(BJ), 0.28 eV (33%) in rev-vdW-DF2, 0.48 eV (56%) in RPBE. Of 5 differences over 0.3 eV between those cases, r²SCAN+rVV10 had the right sign in 3, and was off by 0.45 eV (55%) on average. One reference was measured in supercritical CO₂, and one is our slope through two measured rates. No barrier of a metal precursor, or on a nitride, was checked. As a rough test of energies, one molecule's ligand exchanges in r²SCAN+rVV10 released this share of a whole cycle's measured heat, which includes the film's condensation: 72% for Al₂O₃. These checks, and any counts of repeated searches, are from calculations in our DFT code, another code. On our DFT code's structures for 81 cases, VASP's barriers and energies differed from that code's by a mean 0.016 eV in r²SCAN+rVV10 (1.4% of their mean size), by 0.009 eV or less in HSE06-D3(BJ) and RPBE (under 1%), and by 0.031 eV in rev-vdW-DF2 (3%). In the 38 quickest of 64 cases that were repeated whole, r²SCAN+rVV10's values differed by a median 0.013 eV (1%). But three of those searches ended with another path or site, and had values up to fourfold, or 1.5 eV, apart. RPBE has no dispersion term, so can put a state that dispersion binds, as it does a large adsorbed molecule, far too high. The methods' agreement is therefore also counted without it."}, {"for": ["ZrCp(NMe₂)₃"], "about": "Plane-wave PAW DFT on slabs in VASP 6.6.1, with no zero-point terms. A learned potential proposed the structures, r²SCAN+rVV10 converged them, and any other method is a single point on those. This sort of step missed our check against measurements. Against 4 measured apparent activation energies, of silanes with silica's OH and of water with Al–CH₃, with zero-point terms added, r²SCAN+rVV10 was off by 0.27 eV on average (31% of their mean size), and too low in 2. On the same structures the error was 0.26 eV (30%) in HSE06-D3(BJ), 0.28 eV (33%) in rev-vdW-DF2, 0.48 eV (56%) in RPBE. Of 5 differences over 0.3 eV between those cases, r²SCAN+rVV10 had the right sign in 3, and was off by 0.45 eV (55%) on average. One reference was measured in supercritical CO₂, and one is our slope through two measured rates. No barrier of a metal precursor, or on a nitride, was checked. As a rough test of energies, one molecule's ligand exchanges in r²SCAN+rVV10 released this share of a whole cycle's measured heat, which includes the film's condensation: 72% for Al₂O₃. These checks, and any counts of repeated searches, are from calculations in our DFT code, another code. On our DFT code's structures for 81 cases, VASP's barriers and energies differed from that code's by a mean 0.016 eV in r²SCAN+rVV10 (1.4% of their mean size), by 0.009 eV or less in HSE06-D3(BJ) and RPBE (under 1%), and by 0.031 eV in rev-vdW-DF2 (3%). In the 38 quickest of 64 cases that were repeated whole, r²SCAN+rVV10's values differed by a median 0.013 eV (1%). But three of those searches ended with another path or site, and had values up to fourfold, or 1.5 eV, apart. RPBE has no dispersion term, so can put a state that dispersion binds, as it does a large adsorbed molecule, far too high. The methods' agreement is therefore also counted without it. A value “on a cluster” is a hybrid's on the slab, corrected to the named method on a cluster that is cut from it, and so isn't independent of that hybrid's."}], "members": [{"member": "Zr(NMe₂)₄", "note": "Its own record lists a doubt. It counts from a metastable form of the surface, which other members may not.", "r²SCAN+rVV10": -0.51, "HSE06-D3(BJ)": -0.57, "rev-vdW-DF2": -0.46, "RPBE": -0.81}, {"member": "ZrCp(NMe₂)₃", "note": "Its own record lists a doubt.", "r²SCAN+rVV10": -0.37, "HSE06-D3(BJ)": -0.51, "rev-vdW-DF2": -0.32, "RPBE": -0.75}], "agreement": {"margin": 0.03, "all methods but RPBE": {"on_each_member's_sign": {"agree": 2, "disagree": 0}, "on_each_pair's_order": {"agree": 1, "disagree": 0}}, "all methods": {"on_each_member's_sign": {"agree": 2, "disagree": 0}, "on_each_pair's_order": {"agree": 1, "disagree": 0}}, "HSE06-D3(BJ) against r²SCAN+rVV10": {"on_each_member's_sign": {"agree": 2, "disagree": 0}, "on_each_pair's_order": {"agree": 1, "disagree": 0}, "mean_difference": -0.1, "mean_absolute_difference_as_percent_of_the_mean_size": 22.7, "mean_absolute_difference_in_changes_between_members_as_percent_of_their_mean_size": 57.1}, "rev-vdW-DF2 against r²SCAN+rVV10": {"on_each_member's_sign": {"agree": 2, "disagree": 0}, "on_each_pair's_order": {"agree": 1, "disagree": 0}, "mean_difference": 0.05, "mean_absolute_difference_as_percent_of_the_mean_size": 11.4, "mean_absolute_difference_in_changes_between_members_as_percent_of_their_mean_size": 0.0}, "RPBE against r²SCAN+rVV10": {"on_each_member's_sign": {"agree": 2, "disagree": 0}, "on_each_pair's_order": {"agree": 1, "disagree": 0}, "mean_difference": -0.34, "mean_absolute_difference_as_percent_of_the_mean_size": 77.3, "mean_absolute_difference_in_changes_between_members_as_percent_of_their_mean_size": 57.1}}}]}